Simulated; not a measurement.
{"formula": "VFe3Al2", "space_group": "Cmmm", "property": "band gap", "method": {"name": "HSE06, without phonons or spin–orbit coupling", "program": "dft", "known_error": "In our tests HSE06 closed several narrow gaps, of up to 0.3 eV, and an optical one of 0.75 eV. A zero can also be false where the real crystal has a lower symmetry."}, "notes": ["The remaining notes are on the crystal's structure and ground state.", "r²SCAN puts the magnetic metals Cr, Fe and Co too low in energy beside many of their compounds, so one that has been made can seem unstable, most of all where that element is among its competing phases.", "r²SCAN can give a metal moments that are too large, or that the real one lacks, and can choose the wrong order."], "caution": "Some of these results are doubtful; see the notes after them.", "structure": {"cell": {"a": 4.087, "b": 12.326, "c": 5.701}, "sites": [["V", "4i", 0, 0.1623, 0], ["Fe", "4k", 0, 0, 0.2471], ["Fe", "8n", 0, 0.3301, 0.2401], ["Al", "2b", 0.5, 0, 0], ["Al", "2c", 0.5, 0, 0.5], ["Al", "4j", 0, 0.1658, 0.5]], "relaxed_in": "r²SCAN", "starting_structure": "a calculated one from the Alexandria database"}, "values": {"band_gap_eV": 0.0}, "ground_state": {"method": "r²SCAN", "program": "dft", "energy_above_hull_meV_per_atom": 61, "band_gap_eV": 0.0, "magnetic_order": "antiferromagnetic", "kind_of_order_is_decided_in_this_method": false}, "notes_on_the_results": {"notes": ["The moments change markedly in HSE06: one on Fe is 2.48 μB and has turned over, against 1.73 μB in r²SCAN.", "The remaining notes are on the crystal's structure and ground state.", "The magnetic order is undecided, since the lowest states are too close to rank with confidence.", "In its magnetic order, a distortion strains the crystal by up to 0.6%, which is averaged out in the structure that is given."]}, "run_times": {"this_property": ["HSE06 single point with band energies (24 atoms, 75 k-points, bands at 15 k-points, spin-polarised): 90 min on 32 vCPUs (AMD EPYC).", "HSE06 single point (24 atoms, 75 k-points, spin-polarised): 39 min on 16 vCPUs (AMD EPYC).", "Together these used 58 vCPU-hours."]}}